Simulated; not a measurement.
{"formula": "Mn4(P4O13)(PO4)(P2O7)", "space_group": "P-1", "property": "effective masses", "method": {"name": "r²SCAN+U without spin–orbit coupling or phonons, as the bare bands' conductivity masses, averaged over each edge's carriers at 300 K", "program": "The DFT code and BoltzTraP2 26.3.1"}, "notes": ["A carrier's mass is the harmonic mean over directions.", "The distance to the next band is the least at one k-point, among the states within 0.1 eV of the edge.", "A density-of-states mass is that of one band with both spins which would hold as many carriers.", "The moments are held in their order, which a real crystal may have lost at 300 K. Another order, even of nearly the same energy, can halve or double a heavy mass.", "These masses can depend strongly on the U, and with the same U two codes differed by a quarter in one of our tests. Real carriers in such a crystal may hop as small polarons, which are left out.", "Coordinates of k are in the reciprocal axes of the conventional cell.", "The remaining notes are on the crystal's structure and ground state.", "In our tests on oxides, the gap in r²SCAN with a U missed measured ones by 0.5 eV on average, and was about as often too wide as too narrow.", "r²SCAN+U can choose the wrong magnetic order, or give one to a crystal that really has none."], "caution": "Some of these results are doubtful; see the notes after them.", "values": {"electron_mass_mₑ": 6.5, "electron_masses_by_direction_mₑ": {"at 5° from [111]": 2.9, "at 4° from [10−1]": 13, "at 9° from [1−11]": 32}, "electron_density_of_states_mass_mₑ": 3.4, "effective_density_of_conduction_states_at_300_K_per_cm3": 1.6e+20, "conduction_bottom_at": "zone-boundary point k = (0.5, 0, 0)", "distance_to_the_next_conduction_band_of_its_spin_eV": 0.05, "distance_to_the_conduction_bottom_of_the_other_spin_eV": 1.28, "hole_mass_mₑ": 4.1, "hole_masses_by_direction_mₑ": {"along a": 1.5, "at 19° from b": 19, "at 7° from the normal to the ab plane": 34}, "hole_density_of_states_mass_mₑ": 2.9, "effective_density_of_valence_states_at_300_K_per_cm3": 1.2e+20, "valence_top_at": "Γ", "distance_to_the_next_valence_band_of_its_spin_eV": 0.11, "distance_to_the_valence_top_of_the_other_spin_eV": 0.62}, "structure": {"cell": {"a": 10.01, "b": 10.479, "c": 10.591, "alpha": 110.22, "beta": 110.37, "gamma": 106.46}, "sites": [["Mn", "2i", 0.0002, 0.3881, 0.2423], ["Mn", "2i", 0.0142, 0.1617, 0.3912], ["Mn", "2i", 0.4904, 0.1163, 0.4243], ["Mn", "2i", 0.4996, 0.3259, 0.917], ["P", "2i", 0.2282, 0.681, 0.61], ["P", "2i", 0.2358, 0.48, 0.742], ["P", "2i", 0.2598, 0.0619, 0.5551], ["P", "2i", 0.2416, 0.1087, 0.9695], ["P", "2i", 0.2813, 0.2999, 0.2727], ["P", "2i", 0.3053, 0.8895, 0.0625], ["P", "2i", 0.2973, 0.5628, 0.2343], ["O", "2i", 0.0889, -0.01, 0.8236], ["O", "2i", 0.1184, 0.7213, 0.6767], ["O", "2i", 0.1367, 0.5316, 0.811], ["O", "2i", 0.1148, 0.4706, 0.1618], ["O", "2i", 0.1235, 0.7869, 0.9505], ["O", "2i", 0.1474, 0.3082, 0.3099], ["O", "2i", 0.1554, 0.9382, 0.568], ["O", "2i", 0.1252, 0.5655, 0.4401], ["O", "2i", 0.162, 0.0869, 0.425], ["O", "2i", 0.1394, 0.3267, 0.5992], ["O", "2i", 0.1884, 0.173, 0.0943], ["O", "2i", 0.3083, 0.6042, 0.6978], ["O", "2i", 0.3598, 0.2155, 0.7059], ["O", "2i", 0.329, 0.9517, 0.2251], ["O", "2i", 0.3464, 0.0347, 0.0322], ["O", "2i", 0.3423, 0.2442, 0.9694], ["O", "2i", 0.33, 0.5709, 0.1087], ["O", "2i", 0.3714, 0.4574, 0.2836], ["O", "2i", 0.3766, 0.016, 0.5063], ["O", "2i", 0.3661, 0.7125, 0.3758], ["O", "2i", 0.3653, 0.8226, 0.6527], ["O", "2i", 0.3809, 0.4977, 0.8714], ["O", "2i", 0.3977, 0.2693, 0.3717], ["O", "2i", 0.411, 0.8215, 0.0353]], "relaxed_in": "r²SCAN+U (U = 1.7 eV on Mn)", "starting_structure": "a calculated one from the Materials Project"}, "ground_state": {"method": "r²SCAN+U", "program": "dft", "energy_above_hull_meV_per_atom": 21, "magnetic_order": "ferromagnetic", "kind_of_order_is_decided_in_this_method": false}, "notes_on_the_results": {"notes": ["The gap of these bands, 0.92 eV, is well under HSE06's, 2.14, but HSE06 can overstate the gaps of such compounds, so either may be the nearer.", "The remaining notes are on the crystal's structure and ground state.", "The magnetic order is undecided, since the lowest states are too close to rank with confidence.", "The gap depends on the order: in r²SCAN+U and on the same k-points, another state, with opposed spins and no net moment, has a gap that is 0.20 eV wider."], "on_the_method": {"known_error": "We have no test on magnets or on bands as narrow as its electrons' and holes', whose masses depend strongly on the functional and the U, and whose real carriers often hop as small polarons."}}, "run_times": {"this_property": ["r²SCAN+U single point with band energies, 9 runs (70 atoms, 4×4×4 k-mesh, spin-polarised): from 2.4 min (bands at 36 k-points) to 9.8 min (bands at 160 k-points) on 16 vCPUs, summing to 59 min.", "BoltzTraP2, band interpolation and Boltzmann transport (70 atoms, 11 bands, 525 irreducible k-points): 5 s on 4 vCPUs (AMD EPYC).", "Together these used 16 vCPU-hours."]}}